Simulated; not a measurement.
{"formula": "La5In2Ga", "space_group": "Pbam", "property": "Bader charges", "method": {"name": "r²SCAN, with Bader's analysis of the density", "program": "our DFT code", "known_error": "In our tests on over 100 crystals, our DFT code's and VASP's mean charges of an element differed by 0.01 e in the median, and by about 0.3 e at most, in perchlorates, where our DFT code's match a calculation with all the electrons."}, "notes": ["Sites are numbered by element in the order of the structure's list, and are given only where an element's atoms differ by 0.05 e or more.", "A Bader charge is not an oxidation state: in a salt it's usually smaller, and in an alloy it also counts how the atoms share the space.", "Our own script averages the atoms' charges, and gives any maximum of the density on a bond between two like atoms of a non-metal or metalloid to those atoms.", "Electrons between the atoms, as in an electride, count as an atom's unless the density has a maximum there."], "values": {"mean_charges_e": {"La": 0.99, "In": -1.62, "Ga": -1.72}, "charges_of_unlike_sites_e": {"La1": 1.13, "La2": 0.93, "La3": 0.98}, "mean_basin_volumes_Å3": {"La": 28.2, "In": 40.1, "Ga": 33.5}}, "structure": {"cell": {"a": 6.987, "b": 13.547, "c": 5.384}, "sites": [["La", "2a", 0, 0, 0], ["La", "4g", 0.1443, 0.2816, 0], ["La", "4h", 0.1415, 0.5891, 0.5], ["In", "4h", 0.1069, 0.8468, 0.5], ["Ga", "2c", 0, 0.5, 0]], "relaxed_in": "r²SCAN", "starting_structure": "a calculated one from the Alexandria database"}, "ground_state": {"method": "r²SCAN", "program": "our DFT code", "energy_above_hull_meV_per_atom": 13, "magnetic_order": "none"}, "run_times": {"this_property": ["Our DFT code, r²SCAN single point with Bader charges (16 atoms, 180 k-points): 23 s on 16 vCPUs (AMD EPYC)."]}}